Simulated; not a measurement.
{"formula": "C4H14Br4N2Pb", "space_group": "P-1", "property": "refractive index and optical absorption", "method": {"name": "r²SCAN+rVV10 by independent particles, moved to HSE06's gap, without excitons, local fields, phonons or spin–orbit coupling", "program": "dft", "known_error": "In our tests on 54 crystals with direct gaps over 1.2 eV, it missed the refractive index measured below the gap by 3% on average, while Abbe numbers were about a quarter too high, and absorption near the edge was often only half the measured."}, "notes": ["Local fields would lower the index and the absorption most for light polarised perpendicular to its layers. In our tests on four layered semiconductors, that index less the one within the layers was 0.2 to 0.6 too high, so a large birefringence may be half the real one, and a small one many times too small or of the wrong sign. If p, d or f levels of Pb form a band edge, spin–orbit coupling mixes them, which can shrink the spread between polarisations.", "The onsets share the error of HSE06's gap. In our tests on ten halides of Tl or Pb, HSE06 without spin–orbit coupling missed the measured gap by 0.3 eV on average, either way.", "If this is a halide perovskite, its gap with the coupling is far too narrow: in our tests by 0.5 eV with germanium, and in static cubic cells by 1.1 to 2.1 with tin and 1.5 with lead.", "The remaining notes are on the crystal's structure and ground state.", "Without spin–orbit coupling, the gap in r²SCAN+rVV10 of a halide of Tl or Pb is typically about 10% too narrow.", "With spin–orbit coupling a gap in r²SCAN+rVV10 is usually too narrow, so it needn't be nearer the real one than the gap without."], "caution": "Some of these results are doubtful; see the notes after them.", "structure": {"cell": {"a": 7.983, "b": 8.365, "c": 10.508, "alpha": 78.48, "beta": 70.29, "gamma": 89.08}, "sites": [["N", "2i", 0.0865, 0.4929, 0.7442], ["N", "2i", 0.3509, 0.9966, 0.2641], ["H", "2i", 0.0285, 0.4693, 0.2754], ["H", "2i", 0.0743, 0.3673, 0.7712], ["H", "2i", 0.0918, 0.5397, 0.8263], ["H", "2i", 0.1325, 0.734, 0.5108], ["H", "2i", 0.2127, 0.8001, 0.6296], ["H", "2i", 0.2217, 0.947, 0.2948], ["H", "2i", 0.2583, 0.4647, 0.551], ["H", "2i", 0.3443, 0.1209, 0.2342], ["H", "2i", 0.3631, 0.5318, 0.6574], ["H", "2i", 0.3624, 0.034, 0.4509], ["H", "2i", 0.4268, 0.9515, 0.1797], ["H", "2i", 0.4495, 0.7097, 0.3589], ["H", "2i", 0.4291, -0.0092, 0.6744], ["H", "2i", 0.4734, 0.2394, 0.5163], ["Pb", "1a", 0, 0, 0], ["Pb", "1e", 0.5, 0.5, 0], ["C", "2i", 0.2419, 0.7231, 0.5525], ["C", "2i", 0.2495, 0.5471, 0.6211], ["C", "2i", 0.4202, 0.7817, 0.4395], ["C", "2i", 0.4324, 0.9623, 0.3748], ["Br", "2i", 0.0635, 0.1137, 0.6966], ["Br", "2i", 0.2138, 0.7077, 0.9406], ["Br", "2i", 0.2925, 0.3885, 0.3002], ["Br", "2i", 0.3343, 0.206, 0.9478]], "relaxed_in": "r²SCAN+rVV10", "starting_structure": "a measured one from the Crystallography Open Database"}, "values": {"refractive_index_at_long_wavelengths": 1.88, "electronic_permittivity": 3.52, "refractive_index_at_589_nm": 1.95, "refractive_index_at_589_nm_by_polarisation": {"nearly perpendicular to the ab plane": 1.92, "at 24° from a": 1.96, "at 23° from b": 1.97}, "birefringence_at_long_wavelengths": 0.031, "birefringence_at_589_nm": 0.05, "abbe_number": 16, "onset_of_direct_absorption_at_1_per_μm_eV": 3.3, "onset_above_band_gap_eV": 0.05, "onset_of_direct_absorption_at_10_per_μm_eV": 3.96, "direct_absorption_at_589_nm_per_μm": 0, "efficiency_of_an_ideal_solar_cell_0.5_μm_thick_by_direct_absorption_percent": 2.3}, "ground_state": {"method": "r²SCAN+rVV10", "program": "dft", "energy_above_hull_meV_per_atom": 49, "magnetic_order": "none"}, "notes_on_the_results": {"notes": ["Every transition is moved up by 0.37 eV, which makes the least direct gap 3.25 eV, as in HSE06. That is also its band gap.", "The transition across r²SCAN+rVV10's least direct gap, at Γ, is allowed: its Kane energy 2|p|²/m is 2.04 eV, as a mean over polarisations.", "Some polarisation reaches 1 per μm at 3.25 eV, and at 4.01 eV all of them do, a spread of 0.76 eV. The first polarisation lies at 16° from a and the last nearly perpendicular to the ab plane, 90° apart.", "Up to 10 eV, the mean ε₂, smoothed by 0.1 eV, has peaks of 1.4 at 4.2 eV, 4.5 at 5.2 eV and 3.4 at 8.7 eV.", "Spin–orbit coupling, which is left out, narrows the least direct gap by 0.82 eV, and may move the onsets by as much. The Abbe number would be lower, with the edge so near to blue light. A solar cell's efficiency could be far from this one."]}, "run_times": {"this_property": ["HSE06 single point with band energies (50 atoms, 18 k-points, bands at 2 k-points): 55 s on 32 vCPUs (AMD EPYC).", "r²SCAN+rVV10 single point with independent-particle optics, 2 runs (50 atoms, 32 k-points): 28 s (1 k-point for the optics, 76 empty bands) and 13 min (142 empty bands, k·p interpolation between the k-points) on 16 vCPUs (AMD EPYC).", "Together these used 4.1 vCPU-hours."]}}